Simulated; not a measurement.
{"formula": "TlCdVBr6", "space_group": "C2", "property": "orbital make-up of the electronic states", "method": {"name": "r²SCAN+U+rVV10 (U = 1 eV on V), with Löwdin's projections of the states", "program": "our DFT code", "known_error": "In our tests on eleven compounds of Cr to Ni, VASP's U, which acts on other orbitals than our DFT code's, gave the d states 1 to 9 points more of the valence edge, in one made the lowest empty state another band's, and moved the d states' centre up by up to 0.4 eV and the anion's p down by up to 0.6 in the five where those were compared, while another choice of orbitals often changes a share by 10 to 60% of itself."}, "notes": ["Our DFT code projects the states on free atoms' orbitals, made orthogonal by Löwdin's method, and our own script averages over energy, so counts and shares are approximate.", "A shell's centre is the mean energy of the middle 80% of its filled states, over all its element's atoms, and its marks are the means around their 10% and 90% points. Its count includes its share of the bonds, so a formally empty shell has one too.", "In our tests against measurement (in arXiv:1505.05245 and arXiv:2007.11150), r²SCAN put the d states of Zn and Cd 1.6 to 3.2 eV too high.", "Energies are from the valence-band top, and states are counted down to −17 eV. A shell may have gaps between its marks, so its centre is a mean and needn't be a level. Weight in a distant band can pull a mark far out, and the centre too.", "The U lowers the filled states of the shell that it acts on and raises the empty ones, so these figures depend on its size.", "The shares of the highest filled and the lowest empty state are means over any states that are degenerate with them. Those within 0.3 eV can differ, since a flatter band nearby can outweigh that state.", "The rest of the states lies in shells that aren't named, such as most elements' outer s, or in no orbital, as between the atoms. Most metals' empty p shells aren't projected on, so their neighbours' counts and shares take in part of that weight.", "These states are calculated without spin–orbit coupling, which would split Br 4p and Tl 6p.", "The remaining notes are on the crystal's structure and ground state.", "In our tests on five chlorides and bromides, the gap in r²SCAN with a U was up to 1.5 eV too narrow.", "r²SCAN+U+rVV10 can choose the wrong magnetic order, or give one to a crystal that really has none.", "With a U, an order of the d orbitals can distort a crystal far more than it really does."], "caution": "The crystal's structure or ground state is in some doubt; see the notes after the results.", "structure": {"cell": {"a": 6.933, "b": 11.998, "c": 6.909, "beta": 90.75}, "sites": [["Tl", "2a", 0, 0, 0], ["Cd", "2b", 0, 0.3322, 0.5], ["V", "2b", 0, 0.6676, 0.5], ["Br", "4c", 0.1212, 0.5101, 0.7225], ["Br", "4c", 0.1705, 0.806, 0.7207], ["Br", "4c", 0.2021, 0.179, 0.718]], "relaxed_in": "r²SCAN+U+rVV10 (U = 1 eV on V)", "starting_structure": "a calculated one from the Alexandria database"}, "values": {"filled_shells": {"Tl 6s": {"electrons_per_atom": 2.0, "centre_eV": -3.36, "lower_mark_eV": -4.8, "upper_mark_eV": -0.2}, "Tl 6p": {"electrons_per_atom": 0.8, "centre_eV": null, "lower_mark_eV": null, "upper_mark_eV": -1.1}, "Cd 4d": {"electrons_per_atom": 10.0, "centre_eV": -7.44, "lower_mark_eV": -7.5, "upper_mark_eV": -7.3}, "V 3d": {"electrons_per_atom": 3.4, "centre_eV": -1.72, "lower_mark_eV": -3.7, "upper_mark_eV": -0.2}, "Br 4p": {"electrons_per_atom": 5.5, "centre_eV": -1.94, "lower_mark_eV": -3.7, "upper_mark_eV": -0.6}}, "shares_within_0.3_eV_of_the_valence_band_top_percent": {"Br 4p": 61, "V 3d": 23, "Tl 6s": 13, "Cd 4d": 1, "Tl 6p": 1, "the rest": 1}, "shares_within_0.3_eV_of_the_conduction_band_bottom_percent": {"V 3d": 83, "Br 4p": 13, "Tl 6p": 1, "Tl 6s": 1, "the rest": 2}, "shares_of_the_highest_filled_state_percent": {"Br 4p": 74, "Tl 6s": 20, "V 3d": 3, "Cd 4d": 2, "the rest": 1}, "shares_of_the_lowest_empty_state_percent": {"V 3d": 86, "Br 4p": 9, "Tl 6p": 2, "the rest": 2}}, "ground_state": {"method": "r²SCAN+U+rVV10", "program": "our DFT code", "energy_above_hull_meV_per_atom": 50, "magnetic_order": "antiferromagnetic"}, "notes_on_the_results": {"notes": ["Part of Tl 6p lies far down, among the s bands, which pull its lower mark down to −14.3 eV, and can pull its centre too, which comes out at −4.82 eV, so neither is given as a value.", "The remaining notes are on the crystal's structure and ground state.", "The crystal's relaxation began in space group P312 with 9 atoms in the primitive cell, and didn't keep that symmetry.", "The electrons with a U may settle in several states, and this is the lowest that a search found in this cell."]}, "run_times": {"this_property": ["Our DFT code, r²SCAN+U+rVV10 single point with density of states (18 atoms, 36 k-points, 324-point k-mesh for the density of states, spin-polarised): 3.2 min on 16 vCPUs (Intel Xeon)."]}}